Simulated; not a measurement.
{"formula": "Zr9O2N4", "space_group": "P-3c1", "property": "orbital make-up of the electronic states", "method": {"name": "r²SCAN, with Löwdin's projections of the states", "program": "our DFT code", "known_error": "In our tests on 61 crystals, our DFT code and VASP agreed within 0.05 eV on a centre and 1 point on a share nine times in ten, but another choice of orbitals often changes a share by 10 to 60% of itself, and typically moves a centre by 0.1 eV, or by 0.3 for an early metal's d and 0.7 for a metal's p."}, "notes": ["Our DFT code projects the states on free atoms' orbitals, made orthogonal by Löwdin's method, and our own script averages over energy, so counts and shares are approximate.", "A shell's centre is the mean energy of the middle 80% of its filled states, over all its element's atoms, and its marks are the means around their 10% and 90% points. Its count includes its share of the bonds, so a formally empty shell has one too.", "What a shell has below the lowest energy that is counted, as in the 2s bands of N, O and F, is left out, so its count can be short.", "Energies are from the Fermi level, and states are counted down to −12 eV. A shell may have gaps between its marks, so its centre is a mean and needn't be a level. Weight in a distant band can pull a mark far out, and the centre too.", "Densities of states are of both spins, and are converged to about 5%, except beside narrow peaks and in dips. Those at the Fermi level are averaged over about 0.1 eV, so beside a steep edge they take in its tail.", "The rest of the states lies in shells that aren't named, such as most elements' outer s, or in no orbital, as between the atoms. Most metals' empty p shells aren't projected on, so their neighbours' counts and shares take in part of that weight."], "values": {"filled_shells": {"Zr 4d": {"electrons_per_atom": 2.7, "centre_eV": -2.47, "lower_mark_eV": -6.2, "upper_mark_eV": -0.5}, "O 2p": {"electrons_per_atom": 4.9, "centre_eV": -6.86, "lower_mark_eV": -7.5, "upper_mark_eV": -5.1}, "N 2p": {"electrons_per_atom": 4.1, "centre_eV": -4.85, "lower_mark_eV": -5.9, "upper_mark_eV": -3.5}}, "states_at_the_fermi_level_per_eV_per_atom": 0.37, "mean_states_per_eV_per_atom_in_ranges_from_the_fermi_level": {"−1.5 to 0 eV": 0.59, "−0.3 to 0 eV": 0.32, "0 to 0.3 eV": 0.43, "0 to 1.5 eV": 0.36}, "shares_at_the_fermi_level_percent": {"Zr 4d": 79, "N 2p": 7, "O 2p": 4, "the rest": 11}, "states_at_the_fermi_level_per_eV_per_atom_of_its_element": {"Zr 4d": 0.48, "O 2p": 0.1, "N 2p": 0.096}}, "structure": {"cell": {"a": 5.649, "c": 15.674}, "sites": [["Zr", "6f", 0.3325, 0, 0.25], ["Zr", "12g", 0.0076, 0.344, 0.5828], ["O", "4c", 0, 0, 0.1633], ["N", "4d", "1/3", "2/3", 0.1722], ["N", "4d", "1/3", "2/3", 0.4954]], "relaxed_in": "r²SCAN", "starting_structure": "a calculated one from the Alexandria database"}, "ground_state": {"method": "r²SCAN", "program": "our DFT code", "energy_above_hull_meV_per_atom": 29, "magnetic_order": "none"}, "notes_on_the_results": {"notes": ["Within 1.5 eV of the Fermi level the density of states, per eV and atom and averaged over about 0.1 eV, is highest (0.80) at −0.70 eV. It stays above half of that from −2.03 to −0.33 eV, which reaches beyond those 1.5 eV. Within 1.5 eV of the Fermi level it is lowest (0.16) at +0.80 eV."]}, "run_times": {"this_property": ["Our DFT code, r²SCAN single point with density of states (30 atoms, 147 k-points, 980-point k-mesh for the density of states): 67 s on 16 vCPUs (AMD EPYC)."]}}